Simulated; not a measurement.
{"formula": "Li4FeO(PO4)2", "space_group": "C2/m", "property": "magnetic ground state among collinear orders", "method": {"name": "r²SCAN+U (U = 2.5 eV on Fe)", "program": "dft", "known_error": "On oxides and halides with a U in our tests, it told rightly whether a magnet has a net moment or is an antiferromagnet in 158 of 184, missed measured ordered moments by 0.3 μB on average, and gave an order to 10 of 11 that really have none. Its competing phases and elements may have used any of our builds. Put on one zero, their energies agreed within 0.13 meV per atom in nine of ten, but about one magnetic run in fifty ended in another state."}, "notes": ["The moments are spins alone, and a site's is that within a sphere whose radius is about 0.4 of its atom's shortest bond.", "A label such as O6 counts that element's sites, in the structure's order.", "The polarisation is averaged over about 0.1 eV."], "caution": "Some of these results are doubtful; see the notes after them.", "structure": {"cell": {"a": 14.255, "b": 6.642, "c": 6.962, "beta": 91.53}, "sites": [["Li", "4e", 0.25, 0.25, 0], ["Li", "4h", 0, 0.2406, 0.5], ["Li", "4i", 0.1018, 0, 0.7294], ["Li", "4i", 0.3712, 0, 0.7994], ["Fe", "4f", 0.25, 0.25, 0.5], ["P", "4i", 0.1235, 0, 0.2036], ["P", "4i", 0.399, 0, 0.2546], ["O", "4i", 0.0342, 0, 0.3174], ["O", "4i", 0.1207, 0, 0.9875], ["O", "4i", 0.2361, 0, 0.5976], ["O", "4i", 0.343, 0, 0.0648], ["O", "4i", 0.4952, 0, 0.7468], ["O", "8j", 0.1272, 0.3085, 0.6254], ["O", "8j", 0.1823, 0.1931, 0.259]], "relaxed_in": "r²SCAN+U (U = 2.5 eV on Fe)", "starting_structure": "a calculated one from the Materials Project"}, "values": {"magnetic_order": "ferromagnetic", "kind_of_order_is_decided_in_this_method": false, "net_moment_μB_per_formula_unit": 4.0, "magnetisation_T": 0.28, "site_moments_μB": {"Fe": 3.38, "O6": 0.06, "O7": 0.04}, "spin_polarisation_at_fermi_level_percent": 100, "whole_band_gap_of_the_insulating_spin_eV": 2.03, "list_of_orders": [{"order": "parallel spins", "energy_meV_per_magnetic_atom": 0}, {"order": "spins opposed in none of the Fe–Fe pairs at 3.32 Å, none at 6.96 Å and all at 7.13 Å", "energy_meV_per_magnetic_atom": 0.1}, {"order": "spins opposed in none of the Fe–Fe pairs at 3.32 Å, all at 6.96 Å and all at 7.13 Å", "energy_meV_per_magnetic_atom": 0.2}, {"order": "spins opposed in none of the Fe–Fe pairs at 3.32 Å, all at 6.96 Å and none at 7.13 Å", "energy_meV_per_magnetic_atom": 0.3}, {"order": "spins opposed in all of the Fe–Fe pairs at 3.32 Å, all at 6.96 Å and none at 7.13 Å", "energy_meV_per_magnetic_atom": 19.3}]}, "ground_state": {"method": "r²SCAN+U", "program": "dft", "energy_above_hull_meV_per_atom": 69}, "notes_on_the_results": {"notes": ["By their coarse meshes of k-points, the list's energies can be several meV off.", "The magnetic order is undecided, since the lowest states are too close to rank with confidence. One of them has opposed spins and no net moment, and the values are for another.", "This is the lowest state found from 12 collinear starts. The list's distances and energies, per Fe, are from rougher runs with fewer k-points, on the structure relaxed from parallel spins. With the full k-points, and relaxed only where that promised a gain, the best other state lies 0.1 meV per Fe higher. The list leaves out further states, from +8.8 up.", "The electrons with a U may settle in several states, and this is the lowest that a search found in this cell.", "It is a half-metal, with its gap in the minority spin.", "The crystal comes out as a metal with its U, which suits insulators: a U favours moments, and an order of charges or orbitals that would open a gap can be missed."]}}